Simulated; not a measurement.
{"material": "amorphous SiO₂/largely crystalline HfO₂ with an oxide layer of 75% Zr and 25% Nb", "family": "dipole layers between amorphous silica and largely crystalline hafnia", "design": {"dopant": "Nb", "codopant": "Zr", "share": 75}, "added_cations_1e14_per_cm2": {"Nb": 1.81, "Zr": 5.44}, "method": "Learned potentials made this structure. NEP89 quenched the two films, and PET-MAD relaxed them, and then, with every mass set to 25 u, melted the middle of the stack at 5000 K, held it at 3200 K for 4.5 ps, cooled it to 1400 K in 9 ps and then to 100 K, and relaxed it. r²SCAN at 500 eV (PAW, Γ point, dipole correction) then relaxed it for up to 12 steps, towards 0.12 eV/Å. Atoms tagged 0 stayed where the potentials put them, and those tagged 2 moved as one body. The undoped stacks' and crystalline oxides' values were calculated beforehand in the DFT code, with the same PAW files. A threshold shift is the vacuum step of a blank, which is the same stack with a layer of HfO₂, less this stack's.", "check_against_measurements": "This method missed its check: for six elements, differences between mean shifts were 0.32 V off, where 0.25 was allowed and predicting no change gives 0.44. That supports a large change's direction, and not its size. The other quantities are unchecked. No measured shift was compared for Nb. No measured shift was compared for Zr.", "limits": "There is no silicon channel, gate metal or fixed charge, and the layer was put at the interface by hand. The potentials have no explicit long-range electrostatics. PET-MAD's energies favour large dipoles more than r²SCAN's do, so it probably exaggerates differences between layers. The slab's free faces can set its gap. The melt's height is fixed by an assumed volume for each oxide, which the added thickness mostly repeats.", "note": "This is one small glass. Its step scatters from glass to glass by 0.6 to 1.2 V, depending on the layer, so only the mean of many is a prediction. A state's shares are as the DFT code divides it among the atoms, and another division would give other shares.", "zero_of_the_shifts": "The blank only adds HfO₂ to HfO₂, which should shift nothing, yet its vacuum step lies 0.26 ± 0.05 V from that of the stack with no layer, for an unknown cause. So the zero of these shifts is unsure by about that much, and those from the blank were mostly more negative than the measured ones. This layer's mean shift is negative from the blank and positive from the stack with no layer, so the calculation doesn't show which way it moves a threshold.", "threshold_shift_of_all_cells_V": {"mean": -0.087, "standard_error": 0.065, "cells": 128, "mean_from_the_stack_with_no_layer": 0.178}, "r2SCAN": {"vacuum_step_hafnia_less_silica_eV": -1.363, "slab_gap_eV": 3.797, "highest_filled_state_shares": {"O": 0.95, "Si": 0.01, "Hf": 0.04, "Zr": 0.01, "Nb": 0.0}, "lowest_empty_state_shares": {"O": 0.33, "Si": 0.01, "Hf": 0.09, "Zr": 0.02, "Nb": 0.55}, "threshold_shift_V": 0.097, "largest_force_left_eV_per_angstrom": 0.159, "dopants": {"Nb": {"effective_coordination_number": 4.25, "oxygen_bond_angstrom": 1.896, "share_of_its_oxygens_on_Si": 0.2, "share_of_its_oxygens_on_Hf": 0.9}, "Zr": {"effective_coordination_number": 4.97, "oxygen_bond_angstrom": 2.056, "share_of_its_oxygens_on_Si": 0.31, "share_of_its_oxygens_on_Hf": 0.69}}, "Si_O_Si_bridges": 42, "oxygens_on_one_Si": 12, "O_O_bonds": 0}, "structure_from_the_learned_potentials": {"cell_angstrom": [10.5, 10.5, 29.0], "elements": "O O Si O O O O O O Si Si O Si Si Si O O O Si O O O Si O O O Si Si O O Si O O O Si O Si O O Si O O O O O Si O Si O Si Si O O Si Si Si O O O O O Si O O O O Si Si O O O O Hf O O Hf Hf O O Hf O O O Hf O O O O O O O O O Hf O O O Hf Hf O O Hf O Hf O O Hf O Hf O Hf O O O Hf O Hf Hf O O O O O Hf Hf O Hf Hf Hf Hf O O O O O O Hf O O O O Hf O O Zr O O Zr O Nb O O O O O O O Nb Zr Zr Zr O O O Zr O O O O", "tags": "0111101110000010111110111110000101101110001000100110001101101110110101012112212111112221121122221122211112222121211112222211211211111122112222221111111111111111111111111", "positions_angstrom": [[4.499, 5.243, 7.871], [1.821, 2.666, 9.727], [5.289, 2.469, 17.295], [3.633, 5.615, 17.761], [1.038, 7.887, 11.355], [5.368, 9.921, 7.701], [4.259, 3.713, 14.363], [0.412, 3.543, 14.397], [10.143, 5.584, 10.368], [0.792, 3.009, 8.522], [7.914, 2.068, 6.247], [8.447, 5.785, 8.381], [2.76, 0.124, 5.507], [0.438, 2.083, 5.737], [9.119, 6.564, 9.606], [2.792, 8.955, 5.094], [2.526, 5.952, 13.205], [9.941, 7.906, 9.23], [10.032, 4.807, 11.763], [8.672, 1.245, 10.587], [9.594, 9.528, 11.624], [0.823, 3.657, 5.352], [0.059, 8.771, 10.46], [5.696, 1.211, 9.68], [9.732, 5.76, 13.004], [7.142, 3.251, 9.842], [1.613, 2.604, 11.338], [3.788, 9.513, 7.895], [1.086, 4.467, 7.803], [6.609, 2.054, 5.242], [2.963, 7.455, 5.924], [6.143, 5.758, 9.95], [4.731, 3.863, 5.617], [4.56, 3.786, 10.056], [4.662, 5.33, 9.476], [4.02, 1.155, 5.088], [4.072, 8.139, 10.506], [8.924, 3.653, 11.645], [2.024, 9.36, 14.521], [8.201, 5.135, 6.924], [9.337, 1.757, 5.494], [6.716, 5.608, 6.355], [0.518, 1.484, 11.76], [8.079, 3.522, 6.951], [2.84, 0.066, 7.126], [6.01, 0.874, 8.117], [5.706, 8.244, 10.544], [5.057, 2.26, 5.775], [9.622, 5.495, 6.153], [8.624, 2.831, 10.273], [5.719, 2.679, 10.423], [3.342, 8.028, 7.402], [1.396, 0.926, 5.047], [5.08, 5.308, 6.342], [9.402, 6.601, 14.344], [6.594, 6.408, 14.059], [7.493, 1.018, 7.438], [3.579, 8.436, 12.005], [9.407, 8.308, 16.818], [1.676, 6.366, 5.941], [3.724, 6.555, 10.058], [6.533, 6.932, 10.983], [9.808, 3.094, 9.204], [4.261, 6.503, 5.544], [3.531, 9.296, 9.497], [8.11, 7.091, 10.762], [0.707, 5.04, 6.291], [10.02, 0.468, 10.984], [0.707, 1.94, 7.319], [0.998, 4.074, 11.874], [5.08, 1.998, 7.388], [0.45, 10.243, 9.818], [9.075, 4.731, 22.414], [9.412, 2.323, 19.758], [9.976, 0.557, 15.443], [3.824, 2.144, 23.52], [7.324, 2.145, 23.522], [6.775, 1.884, 17.742], [5.573, 6.094, 23.895], [2.539, 8.968, 18.592], [2.097, 10.269, 20.253], [9.136, 0.448, 18.005], [8.791, 7.575, 20.029], [8.02, 0.82, 16.253], [0.32, 8.868, 22.138], [9.076, 3.289, 23.944], [3.823, 8.867, 22.135], [9.464, 5.63, 15.686], [4.742, 1.538, 16.086], [3.828, 6.145, 21.936], [8.878, 2.735, 16.151], [4.042, 9.102, 16.638], [7.318, 8.866, 22.137], [9.068, 9.98, 22.421], [7.322, 6.147, 21.936], [9.069, 0.845, 23.894], [0.293, 5.764, 18.482], [0.203, 6.986, 20.056], [5.571, 9.983, 22.424], [7.328, 3.617, 22.128], [2.073, 3.286, 23.938], [0.208, 0.577, 19.685], [6.776, 9.983, 19.321], [3.286, 0.098, 15.589], [9.274, 5.016, 20.352], [0.324, 6.148, 21.935], [5.576, 4.733, 22.413], [5.572, 0.848, 23.901], [0.32, 7.39, 23.524], [8.986, 10.275, 20.4], [3.822, 7.391, 23.524], [7.867, 4.892, 18.13], [9.068, 8.535, 23.949], [5.563, 5.294, 20.21], [0.314, 3.78, 19.392], [0.256, 8.958, 19.054], [8.562, 8.971, 18.535], [0.322, 2.144, 23.518], [2.071, 6.091, 23.891], [3.826, 3.615, 22.126], [2.072, 0.845, 23.891], [0.32, 0.896, 21.935], [2.135, 7.456, 19.972], [7.464, 1.301, 19.773], [7.318, 7.391, 23.525], [1.652, 7.697, 17.001], [2.314, 4.07, 13.689], [2.071, 9.978, 22.419], [5.566, 9.036, 17.964], [3.685, 6.04, 19.706], [7.077, 4.923, 14.483], [1.713, 10.376, 17.159], [1.568, 2.179, 19.598], [6.926, 7.516, 18.366], [3.829, 0.896, 21.937], [2.071, 8.534, 23.947], [7.426, 6.024, 19.678], [1.99, 4.811, 20.286], [7.319, 0.897, 21.938], [0.324, 3.616, 22.124], [5.569, 8.538, 23.953], [2.075, 4.73, 22.413], [9.072, 6.093, 23.893], [5.574, 3.291, 23.939], [4.312, 5.256, 15.97], [4.311, 7.868, 19.069], [7.96, 7.328, 14.255], [0.855, 5.934, 16.606], [4.099, 2.761, 18.308], [0.398, 2.37, 15.782], [5.747, 2.429, 12.035], [0.601, 3.532, 17.309], [5.73, 3.929, 16.637], [7.054, 9.681, 16.703], [5.343, 6.726, 15.062], [2.865, 2.604, 12.321], [4.326, 0.524, 13.819], [5.287, 2.054, 13.867], [7.827, 4.354, 16.289], [2.045, 7.847, 13.052], [3.672, 1.504, 19.839], [5.636, 1.861, 20.253], [2.104, 1.818, 15.334], [0.245, 7.505, 14.57], [0.43, 9.206, 16.014], [6.17, 6.53, 12.508], [6.915, 1.627, 14.632], [4.139, 10.431, 18.765], [2.318, 4.997, 15.592]]}, "structure_after_r2SCAN": {"cell_angstrom": [10.5, 10.5, 29.0], "elements": "O O Si O O O O O O Si Si O Si Si Si O O O Si O O O Si O O O Si Si O O Si O O O Si O Si O O Si O O O O O Si O Si O Si Si O O Si Si Si O O O O O Si O O O O Si Si O O O O Hf O O Hf Hf O O Hf O O O Hf O O O O O O O O O Hf O O O Hf Hf O O Hf O Hf O O Hf O Hf O Hf O O O Hf O Hf Hf O O O O O Hf Hf O Hf Hf Hf Hf O O O O O O Hf O O O O Hf O O Zr O O Zr O Nb O O O O O O O Nb Zr Zr Zr O O O Zr O O O O", "tags": "0111101110000010111110111110000101101110001000100110001101101110110101012112212111112221121122221122211112222121211112222211211211111122112222221111111111111111111111111", "positions_angstrom": [[4.499, 5.243, 7.871], [1.878, 2.598, 9.647], [5.867, 2.208, 17.156], [4.064, 5.142, 17.71], [1.23, 7.97, 11.21], [5.368, 9.921, 7.701], [4.548, 3.539, 14.279], [0.878, 3.381, 14.234], [10.303, 5.577, 10.23], [0.792, 3.009, 8.522], [7.914, 2.068, 6.247], [8.447, 5.785, 8.381], [2.76, 0.124, 5.507], [0.438, 2.083, 5.737], [9.216, 6.555, 9.556], [2.792, 8.955, 5.094], [2.757, 5.954, 12.96], [9.995, 7.919, 9.176], [10.254, 4.816, 11.638], [8.728, 1.271, 10.702], [9.717, 9.504, 11.594], [0.823, 3.657, 5.352], [0.155, 8.798, 10.377], [5.73, 1.228, 9.677], [10.108, 5.833, 12.851], [7.224, 3.257, 9.836], [1.751, 2.537, 11.264], [3.788, 9.513, 7.895], [1.086, 4.467, 7.803], [6.609, 2.054, 5.242], [2.963, 7.455, 5.924], [6.22, 5.749, 9.928], [4.731, 3.863, 5.617], [4.637, 3.801, 10.069], [4.728, 5.343, 9.472], [4.02, 1.155, 5.088], [4.201, 8.158, 10.505], [9.06, 3.736, 11.63], [2.368, 9.237, 14.538], [8.201, 5.135, 6.924], [9.337, 1.757, 5.494], [6.716, 5.608, 6.355], [0.64, 1.449, 11.735], [8.079, 3.522, 6.951], [2.84, 0.066, 7.126], [6.01, 0.874, 8.117], [5.841, 8.222, 10.536], [5.057, 2.26, 5.775], [9.622, 5.495, 6.153], [8.686, 2.843, 10.324], [5.8, 2.695, 10.41], [3.342, 8.028, 7.402], [1.396, 0.926, 5.047], [5.08, 5.308, 6.342], [9.727, 6.545, 14.246], [6.918, 6.231, 14.003], [7.493, 1.018, 7.438], [3.75, 8.491, 12.008], [10.141, 7.712, 16.87], [1.676, 6.366, 5.941], [3.824, 6.585, 10.058], [6.655, 6.896, 10.975], [9.833, 3.067, 9.216], [4.261, 6.503, 5.544], [3.605, 9.301, 9.505], [8.236, 7.024, 10.759], [0.707, 5.04, 6.291], [10.094, 0.468, 10.98], [0.707, 1.94, 7.319], [1.187, 4.042, 11.736], [5.08, 1.998, 7.388], [0.447, 10.291, 9.731], [9.688, 4.432, 22.259], [9.997, 1.966, 19.438], [10.433, 0.343, 15.147], [4.436, 1.845, 23.364], [7.936, 1.846, 23.366], [7.337, 1.554, 17.569], [6.185, 5.794, 23.739], [3.19, 8.679, 18.451], [2.718, 10.004, 20.112], [10.002, -0.092, 17.598], [9.447, 7.241, 19.929], [8.523, 0.562, 15.978], [0.932, 8.568, 21.983], [9.689, 2.989, 23.788], [4.436, 8.567, 21.98], [9.867, 5.44, 15.461], [5.234, 1.342, 15.937], [4.44, 5.846, 21.78], [9.322, 2.487, 15.98], [4.644, 8.963, 16.478], [7.93, 8.566, 21.981], [9.681, 9.68, 22.266], [7.934, 5.847, 21.78], [9.682, 0.546, 23.738], [0.921, 5.515, 18.361], [0.892, 6.732, 19.936], [6.184, 9.684, 22.269], [7.941, 3.317, 21.972], [2.685, 2.987, 23.782], [0.848, 0.276, 19.432], [7.429, 9.739, 19.103], [3.752, -0.107, 15.464], [9.844, 4.638, 20.188], [0.936, 5.848, 21.779], [6.189, 4.434, 22.257], [6.185, 0.549, 23.745], [0.933, 7.091, 23.369], [9.613, 9.997, 20.195], [4.435, 7.092, 23.369], [8.44, 4.648, 17.91], [9.68, 8.235, 23.793], [6.187, 5.006, 20.056], [0.898, 3.492, 19.205], [0.914, 8.638, 18.966], [9.179, 8.631, 18.455], [0.934, 1.844, 23.363], [2.684, 5.792, 23.735], [4.438, 3.316, 21.97], [2.684, 0.545, 23.736], [0.932, 0.597, 21.779], [2.828, 7.209, 19.892], [8.026, 1.043, 19.66], [7.931, 7.091, 23.37], [2.274, 7.564, 16.85], [2.662, 4.086, 13.5], [2.684, 9.679, 22.264], [6.192, 8.758, 17.764], [4.294, 5.736, 19.57], [7.469, 4.732, 14.273], [2.296, 10.19, 17.198], [2.163, 1.908, 19.455], [7.554, 7.251, 18.278], [4.442, 0.597, 21.782], [2.684, 8.234, 23.792], [8.058, 5.714, 19.525], [2.575, 4.55, 20.152], [7.932, 0.597, 21.782], [0.936, 3.317, 21.968], [6.181, 8.238, 23.798], [2.688, 4.431, 22.257], [9.685, 5.794, 23.737], [6.187, 2.991, 23.784], [4.663, 4.98, 15.899], [4.925, 7.476, 18.72], [8.251, 7.195, 14.206], [1.184, 5.984, 16.485], [4.706, 2.442, 18.21], [0.836, 2.182, 15.602], [5.949, 2.429, 12.008], [1.052, 3.232, 17.171], [6.236, 3.661, 16.461], [7.721, 9.359, 16.512], [5.758, 6.471, 15.125], [3.044, 2.528, 12.184], [4.705, 0.406, 13.668], [5.68, 1.906, 13.821], [8.288, 4.135, 16.066], [2.185, 7.824, 12.954], [4.248, 1.192, 19.708], [6.229, 1.593, 20.142], [2.527, 1.557, 15.33], [0.514, 7.518, 14.5], [0.863, 9.145, 16.118], [6.345, 6.48, 12.51], [7.364, 1.371, 14.451], [4.812, 10.077, 18.722], [2.662, 5.022, 15.407]]}, "run_times": ["melt and quench of 2 cells with the learned potential PET-MAD, 64 runs (169 atoms): 2,537 to 5,374 s each on 4 vCPUs (AMD EPYC, Intel Xeon).", "r²SCAN relaxation, 128 runs (169 atoms): 93 to 1,081 s each on 16 vCPUs (AMD EPYC, Intel Xeon).", "HSE06 single point, 4 runs (169 atoms): 486 to 819 s each on 16 vCPUs (AMD EPYC, Intel Xeon)."]}